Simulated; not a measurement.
{"material": "amorphous Mo₆₀Si₄₀", "nominal_atomic_percent": {"Mo": 60.0, "Si": 40.0}, "how_its_cells_were_made": "The learned potential PET-MAD-S 1.6 cooled 6 melts of about 100 atoms (starting temperature 2300 to 2400 K) at 25 to 27 K/ps, with its pressure corrected to DFT's, to 45% of their starting temperature, and then to 300 K in a few ps. VASP, in r²SCAN at one k-point, without spin, then relaxed each glass's atoms and volume at 0 K. So fast a quench leaves more disorder than a real glass has, and the composition may really crystallise or unmix.", "cell": "Number 5 of 6. One cell's values scatter about the glass's.", "atoms_in_the_cell": {"Mo": 60, "Si": 40}, "structure": {"method": "A learned potential's quench, relaxed in r²SCAN by VASP.", "cubic_cell_side_angstrom": 11.355, "positions_angstrom": {"Mo": [[1.28, 0.21, 4.85], [10.52, 5.73, 9.68], [5.94, 0.88, 2.84], [7.07, 0.36, 5.39], [5.46, 9.13, 6.18], [8.1, 1.08, 0.86], [3.01, 9.42, 4.93], [6.26, 2.62, 6.87], [0.95, 10.92, 0.65], [0.57, 3.82, 10.95], [10.16, 5.26, 1.36], [3.77, 6.62, 5.49], [1.38, 10.36, 9.26], [10.72, 3.41, 6.34], [2.68, 8.26, 7.48], [2.3, 5.9, 9.82], [4.99, 7.15, 8.23], [4.3, 10.04, 8.69], [0.4, 0.95, 7.62], [5.55, 0.02, 10.55], [10.96, 0.23, 2.8], [4.61, 3.68, 1.9], [10.35, 2.57, 1.88], [8.63, 6.46, 3.09], [7.66, 7.08, 7.19], [10.57, 0.9, 10.51], [4.15, 9.78, 1.92], [3.05, 2.48, 3.78], [3.5, 1.44, 8.3], [0.63, 6.35, 7.29], [8.18, 3.91, 8.27], [10.89, 8.45, 2.09], [1.26, 4.39, 2.43], [9.96, 0.53, 5.4], [4.93, 5.9, 10.98], [7.7, 3.59, 2.47], [4.41, 0.61, 5.78], [8.5, 9.83, 6.63], [9.01, 1.17, 7.74], [5.93, 5.54, 4.17], [3.56, 1.05, 1.11], [8.04, 6.12, 0.12], [9.92, 7.42, 5.24], [6.39, 0.19, 7.94], [6.02, 8.58, 10.81], [1.9, 8.52, 0.45], [2.28, 7.28, 2.97], [8.17, 10.46, 10.01], [6.5, 7.9, 2.12], [10.46, 8.87, 10.58], [6.75, 3.89, 10.91], [9.26, 3.49, 11.02], [8.48, 10.07, 3.15], [8.12, 4.96, 5.31], [1.66, 3.66, 8.21], [4.58, 4.32, 8.78], [0.3, 9.45, 6.64], [3.3, 3.35, 10.91], [1.37, 4.79, 5.11], [3.95, 3.71, 6.02]], "Si": [[3.48, 0.12, 3.49], [6.77, 10.28, 1.2], [6.29, 5.47, 1.72], [4.7, 7.9, 3.75], [7.86, 1.66, 9.81], [1.94, 2.26, 6.13], [11.3, 6.35, 3.38], [6.84, 5.84, 9.25], [5.78, 2.0, 0.66], [10.67, 9.64, 4.41], [2.84, 5.55, 0.95], [10.24, 10.44, 8.51], [2.97, 5.58, 7.45], [8.44, 2.56, 5.62], [10.02, 7.91, 7.87], [1.63, 1.55, 10.06], [5.57, 2.24, 9.34], [6.71, 9.1, 8.4], [1.42, 2.09, 1.37], [0.4, 2.47, 4.05], [5.88, 9.98, 3.86], [10.01, 4.23, 3.79], [5.91, 5.26, 6.75], [1.25, 7.55, 5.24], [5.73, 2.86, 4.32], [3.47, 5.01, 3.62], [8.36, 7.81, 9.68], [3.59, 8.05, 10.08], [10.61, 3.0, 8.87], [9.71, 10.56, 0.87], [9.71, 5.56, 7.14], [1.56, 9.79, 2.86], [3.26, 10.48, 10.91], [7.39, 8.06, 4.76], [2.49, 10.82, 7.01], [0.89, 7.87, 9.28], [0.52, 6.56, 0.28], [8.63, 8.37, 1.04], [4.16, 7.48, 1.28], [8.53, 1.32, 3.38]]}}, "density": {"method": "The volume that VASP's r²SCAN gave after the learned potential's quench.", "known_error": "Against 31 measured amorphous metals it was 3% high on average, and its root-mean-square error in a change was 9%.", "g_per_cm3": 7.8}, "resistivity": {"method": "Calculated by the Kubo–Greenwood formula, in r²SCAN without spin, by our plane-wave PAW DFT code, at 500 eV on a shifted 3×3×3 mesh. The formula's delta function is broadened to a half-width of 0.1 eV at 1/e of its height. The conductivity is averaged over the axes. The structure is VASP's relaxed one, with no thermal motion, so the temperature enters only by the Fermi function. Spin–orbit coupling, localisation beyond the cell, and a real sample's impurities, voids and surfaces are left out.", "known_error": "It narrowly missed our bar on 93 measured amorphous metals with under 40% of Mn, Fe and Co. It was about 10% low on average, and the root-mean-square error of the logarithm was 26% (32% among films), against 53% for one constant. By a split made afterwards, the 71 that are based on transition metals give 21% against 28%, with 83% of clearly different pairs in the right order, where our bar is 85%. All ten that measure over 300 µΩ cm came out at 0.4 to 0.7 of that. Only one of the 93 held nitrogen, and none was a boride or phosphide of an early transition metal.", "at_300_k_microohm_cm": 174.0, "at_other_broadenings_microohm_cm": {"0.05 eV": 188.0, "0.2 eV": 172.0, "0.4 eV": 168.0}, "notes_on_the_results": {"cautions": ["Among the checked alloys that were calculated at 100 to 200 µΩ cm, one constant did as well as this method (22%), so a small difference from another such alloy may not be real."]}}, "density_of_states": {"method": "Our sums over the same levels, in r²SCAN without spin, by our plane-wave PAW DFT code, each broadened by exp(−x²/s²) with s = 0.15 eV, and counting both spins.", "known_error": "It wasn't checked against measurements. A measured Sommerfeld coefficient is larger than the bare one, by the electrons' coupling to vibrations and spins.", "at_the_fermi_level_per_ev_and_atom": 0.6}, "run_times": ["r²SCAN ground state and Kubo–Greenwood sums in our DFT code (100 atoms): 134 s on 16 vCPUs (AMD EPYC)."]}